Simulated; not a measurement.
{"formula": "SeO2", "space_group": "P4_12_12", "property": "dielectric response", "method": {"name": "r²SCAN perturbation theory, at 0 K", "program": "our DFT code", "known_error": "In our tests against measurements, in r²SCAN, electronic permittivities of main-group and closed-shell compounds were typically 4% too high (65 crystals)."}, "notes": ["The indices and the reflectance, at normal incidence, hold well below the gap and above the vibrations, and the polarisability is by Clausius and Mossotti's relation. A single permittivity is a mean over directions, and the single index and the reflectance follow from the mean electronic permittivity. The principal indices are listed lowest first, and the birefringence is their spread.", "Tensors have x along a and y in the plane of a and b, and a Born tensor is that of the atom at its site's listed position, with a row for each direction of the field.", "The listed frequencies are harmonic, at Γ and transverse, with each degenerate set given once, and a negative one is imaginary. Stability away from Γ wasn't calculated.", "The remaining notes are on the crystal's structure and ground state.", "The gap in r²SCAN is typically 20 to 30% too narrow, by our tests."], "values": {"static_permittivity": null, "electronic_permittivity": 4.57, "ionic_permittivity": null, "refractive_index": 2.14, "principal_refractive_indices": [2.098, 2.098, 2.212], "birefringence": 0.114, "reflectance_below_the_gap": 0.131, "electronic_polarisability_Å3_per_formula_unit": 5.72, "static_permittivity_tensor": null, "electronic_permittivity_tensor": [[4.4, 0, 0], [0, 4.4, 0], [0, 0, 4.89]], "born_charges_e": [{"site": "Se", "mean": 4.1, "tensor": [[3.78, -1.53, -0.03], [-1.53, 3.78, 0.03], [1.1, -1.1, 4.76]]}, {"site": "O", "mean": -2.05, "tensor": [[-1.28, -0.56, -0.28], [-1.24, -2.5, -1.15], [-1.17, -1.32, -2.38]]}], "infrared_active_frequencies_cm-1": [-77, 126, 153, 205, 217, 296, 324, 344, 405, 691, 723, 850], "permittivity_that_each_adds": null, "other_optical_frequencies_cm-1": [-87, 67, 151, 179, 191, 200, 210, 261, 423, 454, 686, 726, 862], "highest_polar_longitudinal_frequency_cm-1": 870}, "measured": ["Measured on SeO2 (P42/mbc): refractive index 1.76 (at 589 nm).", "Measured on SeO2 (P42/mbc): size of the birefringence 0.03 (at 589 nm)."], "structure": {"cell": {"a": 4.967, "c": 7.152}, "sites": [["Se", "4a", 0.0624, 0.0624, 0], ["O", "8b", 0.1452, 0.253, 0.183]], "relaxed_in": "r²SCAN", "starting_structure": "a calculated one from the Alexandria database"}, "ground_state": {"method": "r²SCAN", "program": "our DFT code", "energy_above_hull_meV_per_atom": 57, "magnetic_order": "none"}, "repeats": [{"of": "the dielectric response", "report": ["Where the record gives no value, any figure that this repeat has for it isn't a value either.", "VASP calculated the response to a field from finite fields, and the vibrations at Γ from displacements in r²SCAN, for the crystal as our DFT code relaxed it.", "Electronic permittivity ε∞, with the ions held: 4.39 in the plane of a and b and 4.88 along c, with a mean of 4.55. Well below the gap and above the vibrations, the mean gives a refractive index of 2.133, and the birefringence is 0.114, with the higher index for a field along c.", "Born charges in e, as means over directions: Se +4.10 (principal values +2.25, +4.22 and +5.82), O −2.05 (principal values −4.12, −1.22 and −0.80).", "The static permittivity is too unsure to count as a result. A vibration at Γ is imaginary, at 75i cm⁻¹, so in r²SCAN the crystal would distort, unless zero-point motion or heat holds it. The ions' response holds only at a minimum. Moving the atoms along the vibration at 75i cm⁻¹ would lower the space group to P2_12_12_1. From the electrons and the real vibrations alone, the static permittivity would be 20.0 in the plane of a and b and 11.0 along c, with a mean of 17.0. That leaves out a polar vibration that came out imaginary or at zero, so a real crystal's value may be far higher for a field along that vibration's dipole.", "Optical vibrations at Γ, without the longitudinal shift, run from 75i to 875 cm⁻¹, and number 33. Other imaginary ones lie at 72i cm⁻¹. The lowest one's kinetic energy is 87% Se and 13% O, and the highest one's 90% O and 10% Se. With the field that a long polar wave brings, the highest frequency in any direction is 883 cm⁻¹.", "VASP's response to a field is on a fixed k-mesh, and unlike our DFT code's has no test of its own error. We set its finite fields up to 2.5 times as strong as those from which VASP warns of tunnelling.", "VASP gives no static permittivity. The ions' response is given only at a minimum."]}], "notes_on_the_results": {"notes": ["The static permittivity is too unsure to count as a result. A vibration at Γ is imaginary, at 87i cm⁻¹, so in r²SCAN the crystal would distort, unless zero-point motion or heat holds it. The ions' response holds only at a minimum. Moving the atoms along the vibration at 87i cm⁻¹ would lower the space group to P2_12_12_1. From the electrons and the real vibrations alone, the static permittivity would be 20.8 in the plane of a and b and 11.2 along c, with a mean of 17.6. That leaves out a polar vibration that came out imaginary or at zero, so a real crystal's value may be far higher for a field along that vibration's dipole.", "The lowest optical vibration's kinetic energy is 86% Se and 14% O, and the highest one's 90% O and 10% Se.", "The remaining notes are on the crystal's structure and ground state.", "The crystal lies 57 meV per atom above another structure of this formula, a measured one (COD 9008418) in space group P4_2/mbc, whose strongest bonds, judged by their lengths, form chains."]}, "run_times": {"this_property": ["Our DFT code, r²SCAN DFPT Γ-point phonons, permittivity and Born charges with their ground state (12 atoms, 96 k-points, further k-points of its own for the field's response): 40 s on 16 vCPUs (Intel Xeon)."]}}